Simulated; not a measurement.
{"series": "F at the asymmetric 52.2° boundary (3 -4 0)/(2 -11 10) (Σ75) of Mo (bcc)", "what_changes": "the coverage", "about": "These values are gathered from the members' own records, and the series may have further members that aren't given here. A pair of members is compared in the methods that have both. The methods disagree on it if two put it in opposite orders, each by more than any stated margin, and it's otherwise too close to tell if one is within that margin. Signs are counted likewise. A percentage is null where the mean size is within the margin. Agreement between methods doesn't show that they're right.", "quantities": [{"quantity": "the added specific resistance at 300 K, in fΩ m²", "methods_and_checks": ["Plane-wave DFT, of one flat boundary in a small repeat, which r²SCAN relaxed from learned potentials' proposals. Clean, it has about 0.94 fΩ m² in r²SCAN. A resistance is from the Landauer transmission, and leaves out the perfect crystals' ballistic one. We found no usable measurement of what a known amount of an impurity adds to a boundary's resistance. On elemental metals' clean boundaries this method missed its lab check, as in earlier studies, since real polycrystals resisted up to several times as much. These energies haven't been compared with measurements."], "members": [{"member": "1.34 per nm²", "r²SCAN": 0.085, "PBEsol": 0.078, "LAK": 0.09}, {"member": "2.69 per nm²", "note": "The host has changed its form, which the added resistance includes. With the guests taken out again, r²SCAN relaxes it to 2.63 eV a repeat above the clean form, where it has 0.947 fΩ m² against the clean form's 0.945. Fewer than two of the independent searches ended on a form that r²SCAN puts within 0.03 J/m² of this one, so a lower one may well exist.", "r²SCAN": 0.144, "PBEsol": 0.134, "LAK": 0.157}, {"member": "5.37 per nm²", "note": "The host has changed its form, which the added resistance includes. With the guests taken out again, r²SCAN relaxes it to 0.55 eV a repeat above the clean form, where it has 0.943 fΩ m² against the clean form's 0.945. Fewer than two of the independent searches ended on a form that r²SCAN puts within 0.03 J/m² of this one, so a lower one may well exist.", "r²SCAN": 0.28, "PBEsol": 0.255, "LAK": 0.301}], "agreement": {"margin": 0.01, "all methods": {"on_each_member's_sign": {"agree": 3, "disagree": 0}, "on_each_pair's_order": {"agree": 3, "disagree": 0}}, "PBEsol against r²SCAN": {"on_each_member's_sign": {"agree": 3, "disagree": 0}, "on_each_pair's_order": {"agree": 3, "disagree": 0}, "mean_difference": -0.014, "mean_absolute_difference_as_percent_of_the_mean_size": 8.3, "mean_absolute_difference_in_changes_between_members_as_percent_of_their_mean_size": 9.2}, "LAK against r²SCAN": {"on_each_member's_sign": {"agree": 3, "disagree": 0}, "on_each_pair's_order": {"agree": 3, "disagree": 0}, "mean_difference": 0.013, "mean_absolute_difference_as_percent_of_the_mean_size": 7.7, "mean_absolute_difference_in_changes_between_members_as_percent_of_their_mean_size": 8.2}}}, {"quantity": "the segregation energy from the bulk, in eV for each guest, which favours the boundary if negative", "methods_and_checks": ["Plane-wave DFT, of one flat boundary in a small repeat, which r²SCAN relaxed from learned potentials' proposals. Clean, it has about 0.94 fΩ m² in r²SCAN. A resistance is from the Landauer transmission, and leaves out the perfect crystals' ballistic one. We found no usable measurement of what a known amount of an impurity adds to a boundary's resistance. On elemental metals' clean boundaries this method missed its lab check, as in earlier studies, since real polycrystals resisted up to several times as much. These energies haven't been compared with measurements."], "members": [{"member": "1.34 per nm²", "r²SCAN": -3.24, "PBEsol": -3.06, "RPBE": -2.91}, {"member": "2.69 per nm²", "note": "The host has changed its form, which the added resistance includes. With the guests taken out again, r²SCAN relaxes it to 2.63 eV a repeat above the clean form, where it has 0.947 fΩ m² against the clean form's 0.945. Fewer than two of the independent searches ended on a form that r²SCAN puts within 0.03 J/m² of this one, so a lower one may well exist.", "r²SCAN": -3.48, "PBEsol": -3.32, "RPBE": -3.21}, {"member": "5.37 per nm²", "note": "The host has changed its form, which the added resistance includes. With the guests taken out again, r²SCAN relaxes it to 0.55 eV a repeat above the clean form, where it has 0.943 fΩ m² against the clean form's 0.945. Fewer than two of the independent searches ended on a form that r²SCAN puts within 0.03 J/m² of this one, so a lower one may well exist.", "r²SCAN": -3.65, "PBEsol": -3.48, "RPBE": -3.39}], "agreement": {"margin": 0.1, "all methods": {"on_each_member's_sign": {"agree": 3, "disagree": 0}, "on_each_pair's_order": {"agree": 3, "disagree": 0}}, "PBEsol against r²SCAN": {"on_each_member's_sign": {"agree": 3, "disagree": 0}, "on_each_pair's_order": {"agree": 3, "disagree": 0}, "mean_difference": 0.17, "mean_absolute_difference_as_percent_of_the_mean_size": 4.9, "mean_absolute_difference_in_changes_between_members_as_percent_of_their_mean_size": 4.9}, "RPBE against r²SCAN": {"on_each_member's_sign": {"agree": 3, "disagree": 0}, "on_each_pair's_order": {"agree": 3, "disagree": 0}, "mean_difference": 0.287, "mean_absolute_difference_as_percent_of_the_mean_size": 8.3, "mean_absolute_difference_in_changes_between_members_as_percent_of_their_mean_size": 17.1}}}]}